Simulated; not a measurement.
{"formula": "V3Mo2Ru", "space_group": "P4/mmm", "property": "Mössbauer parameters", "of": {"nucleus": "99Ru"}, "method": {"name": "r²SCAN", "program": "dft", "known_error": "In our tests its isomer shifts missed 11 measured ones by 0.06 mm/s on average, of a range of 1.9."}, "notes": ["The parameters are for atoms at rest. Velocities are for the γ ray of 89.4 keV. The coupling is eQVzz, for the excited level's tabulated quadrupole moment Q of +231 mb (Stone, IAEA, INDC(NDS)-0833, 2021).", "The isomer shift is against Ru metal, from the density at the nucleus by a straight line that is fitted to the measured shifts of 11 sites. Four of those are complex ions, which we calculated in salts of our own choice. We haven't compared this nucleus's calculated couplings with measured ones."], "caution": "The crystal's structure or ground state is in some doubt; see the notes after the results.", "structure": {"cell": {"a": 3.03, "c": 9.142}, "sites": [["V", "1a", 0, 0, 0], ["V", "2g", 0, 0, 0.3343], ["Mo", "2h", 0.5, 0.5, 0.1691], ["Ru", "1d", 0.5, 0.5, 0.5]], "relaxed_in": "r²SCAN", "starting_structure": "a calculated one from the Alexandria database"}, "values": {"sites": {"Ru": {"isomer_shift_mm_per_s": 0.07, "quadrupole_coupling_mm_per_s": -0.38, "Vzz_1e21_V_per_m2": -4.97, "asymmetry": 0, "Vzz_axis": "along c"}}}, "ground_state": {"method": "r²SCAN", "program": "dft", "energy_above_hull_meV_per_atom": 25, "magnetic_order": "none"}, "notes_on_the_results": {"notes": ["By Löwdin's projections, Ru's d orbitals hold 7.34 electrons, and dxy + dx²−y² − (dxz + dyz)/2 − dz² is −0.01, with z along the axis of Vzz. These counts move charge from anions to cations, so they compare only between sites with like neighbours, and to about 0.03 electron. A positive imbalance makes Vzz more positive, but uneven p orbitals, which aren't counted, often outweigh it.", "The remaining notes are on the crystal's structure and ground state.", "Another structure of this formula, one from Alexandria in space group Cmmm, lies 22 meV per atom below the crystal."]}, "run_times": {"this_property": ["r²SCAN single point with electric field gradients (6 atoms, 4,704 k-points): 6 s on 16 vCPUs (AMD EPYC).", "r²SCAN single point with electric field gradients (6 atoms, 2,250 k-points): 15 s on 4 vCPUs (AMD EPYC).", "r²SCAN single point (6 atoms, 1,024 k-points): 12 s on 4 vCPUs (AMD EPYC).", "Together these used 3.4 vCPU-minutes."]}}